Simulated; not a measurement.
{"step": "CH2OH* → HCHO* + H*", "face": "θ-CuAl₂(001)", "about": "Part of a network of reactions for the thermal atomic layer deposition of CuAl2 on itself. The slab was cut from the crystal at rev-vdW-DF2's lattice (a = 6.044, c = 4.870 Å), and is 7.1 Å thick, with its lowest 55% of atoms held and Al outermost. In rev-vdW-DF2 it had the lowest surface energy of 29 endings of 9 low-index faces that aren't polar, each in its smallest cell, at chemical potentials midway between those of the film's equilibria with its two neighbouring solids. In rev-vdW-DF2's tests of this slab with Cl, CO and an adatom, a finer k-mesh than the energies' moved an energy of adsorption by up to 0.07 eV (5.8%), a wider cell (where the site was the same) by 0.02 eV (1.8%), and more held layers by 0.10 eV (8.0%), where the percentages are of those energies' mean size. The film is taken to be this form of the crystal, though it may grow in another, or be amorphous.", "method": "Plane-wave PAW DFT in our DFT code. rev-vdW-DF2 made the structures and vibrations, from starts that learned potentials proposed, and r²SCAN+rVV10, optB88-vdW and RPBE are single points on those structures. optB88-vdW is close kin to rev-vdW-DF2, so their agreement shows little, and RPBE has no dispersion, so it binds large fragments too weakly. A star marks what is adsorbed. Each fragment is alone in its cell on a clean face, where a film that grows is crowded and rough. Energies are electronic, with no zero-point energy unless they say so. The slab is Al64Cu24, with its lowest 48 atoms held, in a cell of 1.46 nm² by 22.5 Å, with a dipole correction. Its k-mesh is 3×3 for structures and 3×3 for energies, which are extrapolated from a Gaussian smearing of 0.2 eV. Each energy had a search for lower electronic states. rev-vdW-DF2's also tested for a magnet, and the other methods have spin only where it found one. Wavenumbers are with the slab held still, so by the reduced mass the stretch of a bond to one of its atoms is too low, by up to about half where that atom is much the lighter. Reactants and products are each at their lowest found, and apart, from runs that aren't among those timed here. Atoms count as bonded within 1.22 times the sum of their covalent radii plus 0.1 Å, and hollows of different stacking aren't told apart.", "search": "The learned potential PET-MAD began 18 scans and 40 guesses with the bonds half made, and refined the lowest, which it also tried at 24 other places. Another learned potential climbed from 32 copies of the lowest tops. DFT tried 3 of the lowest paths, and a lower one may exist. Moves between sites and conformers are taken to be faster than the step. One calculator jumped between all these structures, which is the likely cause of any warning on its trajectory's energy.", "known_errors": ["Against 15 barriers of small molecules on Ru, Rh, Ir and NiAl, derived from measurements (three are those of functionals that match molecular beams, one of them RPBE), the mean absolute error was 0.41 eV (46% of the mean size) in rev-vdW-DF2, 0.50 (55%) in r²SCAN+rVV10, 0.35 (39%) in optB88-vdW and 0.16 (18%) in RPBE. On average rev-vdW-DF2 put the 7 from the gas 0.56 eV (77%) too low, the 5 splittings on the surface 0.29 eV (31%) too low and the 3 recombinations 0.28 eV (22%) too high. In rev-vdW-DF2, 29 differences between them of over 0.2 eV (0.87 on average) were 58% off, and 86% had the right sign. So rev-vdW-DF2 missed our pass mark (0.2 eV and 25%, with differences under 50% off and 85% right in sign). RPBE met it. Trends between faces are barely tested. No measured case had a halogen, a precursor or a large ligand, or was on Mo or a silicide.", "A random 162 steps were searched again on PET-MAD alone, about three times as hard and from another seed. In rev-vdW-DF2 its top was over 0.1 eV lower (about 14% of a typical barrier) in 24, and that much higher in 11. Only 10 of the lower ones were converged saddles that lead to the products, and those were at most 0.5 eV lower.", "As a test of the program alone, VASP made r²SCAN+rVV10 single points on the same structures for 1099 steps of smaller fragments without spin. Its barriers differed from our DFT code's by a mean 0.004 eV (0.6% of their mean size), and by at most 0.03."], "outcome": "The top is a saddle that was converged on DFT's forces, with a negative curvature along its mode. DFT relaxations from its two sides gave the structures before and after it. Those could stop at 0.05 eV/Å, so either may be a shelf and no true minimum.", "top_above_the_reactants_eV": {"rev-vdW-DF2": 0.46, "r²SCAN+rVV10": 0.49, "optB88-vdW": 0.42, "RPBE": 0.57, "range": "0.15 eV, 31% of their mean size (0.07 eV without RPBE)"}, "reaction_energy_eV": {"rev-vdW-DF2": -1.07, "r²SCAN+rVV10": -1.15, "optB88-vdW": -1.18, "RPBE": -0.92, "range": "0.26 eV, 24% of their mean size (0.11 eV without RPBE)", "signs": "agree"}, "rates": {"about": "By transition-state theory, at kT/h over the highest in free energy of the top and the two sides, with no tunnelling, diffusion or count of equivalent paths. Where two fragments meet, a constant is per site, and is to be multiplied by both coverages. The adsorbate's atoms vibrate harmonically on a rigid slab, with imaginary modes and those under 50 cm⁻¹ raised to that, which understates the entropy of what is loosely bound.", "°C": [200, 300, 400], "forward": {"rev-vdW-DF2_zero_point_change_to_the_top_eV": -0.17, "rev-vdW-DF2_prefactor_over_the_top_at_300_°C_per_s": "2.6e+12", "log10_rate_constant_per_s": {"rev-vdW-DF2": [9.3, 9.9, 10.3], "r²SCAN+rVV10": [9.0, 9.6, 10.1], "optB88-vdW": [9.8, 10.3, 10.6], "RPBE": [8.2, 8.9, 9.5], "range": [1.6, 1.4, 1.1], "range_without_RPBE": [0.8, 0.7, 0.5]}}, "backward": {"rev-vdW-DF2_zero_point_change_to_the_top_eV": -0.04, "rev-vdW-DF2_prefactor_over_the_top_at_300_°C_per_s": "8.4e+12", "log10_rate_constant_per_s": {"rev-vdW-DF2": [-2.9, -0.1, 1.8], "r²SCAN+rVV10": [-4.2, -1.2, 1.0], "optB88-vdW": [-3.7, -0.7, 1.3], "RPBE": [-2.5, 0.2, 2.1], "range": [1.7, 1.4, 1.1], "range_without_RPBE": [1.3, 1.1, 0.8]}}}, "in_rev-vdW-DF2": {"apart": {"CH2OH*": "C to 1 Al; O to 1 Al", "HCHO*": "C to 1 Al; O to 2 Al", "H*": "H to 1 Al"}, "along_the_path": {"before": {"eV_against_the_top_on_the_structures_mesh": -0.44, "parting_O4–H5_Å": 0.98, "bonded": "C to 1 Al; O to 1 Al"}, "top": {"eV_against_the_top_on_the_structures_mesh": 0.0, "parting_O4–H5_Å": 1.29, "bonded": "C to 1 Al; O to 1 Al; H to 1 Al"}, "after": {"eV_against_the_top_on_the_structures_mesh": -1.49, "parting_O4–H5_Å": 2.66, "bonded": "C to 1 Al; O to 2 Al; H to 1 Al"}}, "at_the_top": {"bonds_to_the_slab_Å": {"C1–Al(s)": [2.04], "O4–Al(s)": [1.83], "H5–Al(s)": [1.87]}, "own_bonds_Å": {"C1–H2": 1.1, "C1–H3": 1.1, "C1–O4": 1.49}, "bader_charge_e": -1.54, "bader_charges_e": {"C1": -0.24, "H2": 0.01, "H3": 0.01, "O4": -1.2, "H5": -0.12}, "work_function_eV": {"clean": 4.06, "with_it": 4.11}, "largest_move_of_a_slab_atom_Å": 0.69, "wavenumbers_cm-1": "1241i 149 225 298 440 473 587 827 854 1013 1158 1186 1387 2933 2990", "structure_Å": "C1 0.00 0.00 2.07; H2 0.57 -0.53 2.85; H3 -0.94 0.35 2.51; O4 0.79 1.22 1.74; H5 1.92 0.69 1.43; Al(s) -0.36 -1.06 0.37; Al(s) 0.30 2.12 0.22; Al(s) 3.01 -0.42 0.38"}}, "run_times": ["a search for a fragment's poses with the learned potential PET-MAD (93 atoms): 161 s on 16 vCPUs (AMD EPYC).", "a search for a step's saddles with the learned potential PET-MAD (93 atoms): 653 s on 16 vCPUs (AMD EPYC).", "rev-vdW-DF2 search for a saddle and its ends in our DFT code, with the learned potential PET-MAD choosing the steps (93 atoms): 1,047 s on 16 vCPUs (AMD EPYC).", "rev-vdW-DF2 relaxation of a slab in our DFT code (88 atoms): 45 s on 16 vCPUs (AMD EPYC).", "rev-vdW-DF2 single point on a slab in our DFT code, with a search for lower electronic states, 3 runs (88 to 93 atoms): 23 to 221 s each on 16 vCPUs (AMD EPYC).", "r²SCAN+rVV10 single point on a slab in our DFT code, with a search for lower electronic states, 2 runs (88 to 93 atoms): 96 to 146 s each on 16 vCPUs (AMD EPYC).", "optB88-vdW single point on a slab in our DFT code, with a search for lower electronic states, 2 runs (88 to 93 atoms): 29 to 38 s each on 16 vCPUs (AMD EPYC).", "RPBE single point on a slab in our DFT code, with a search for lower electronic states, 2 runs (88 to 93 atoms): 28 to 31 s each on 16 vCPUs (AMD EPYC).", "searches for saddles and their ends with a learned potential, and not DFT (93 atoms): 33 s on one shared H100.", "rev-vdW-DF2 force constants of an adsorbate by finite differences in our DFT code (93 atoms): 765 s on 16 vCPUs (AMD EPYC)."]}